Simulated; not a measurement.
{"formula": "CaBr2", "space_group": "Pnnm", "property": "Seebeck coefficient against doping and temperature", "of": {"carriers": "holes"}, "method": {"name": "Boltzmann equation at a constant relaxation time, on r²SCAN's bands with spin–orbit coupling and without rVV10", "program": "The DFT code and BoltzTraP2 26.3.1", "known_error": "In our only tests with gaps over 1 eV in r²SCAN, on three oxides and TiCoSb, whose gaps reach 2.2 eV, it fell short of all 14 measured coefficients, typically by a third."}, "notes": ["BoltzTraP2 interpolated the bands from 148 k-points that symmetry leaves distinct, and misses further points near the edges by about 1 meV.", "Each mass is that of one parabolic band with as many holes and the same conductivity or Seebeck coefficient.", "The values without an axis are for grains of all orientations side by side.", "While one sign of carrier conducts, the coefficient depends on how the relaxation time changes with energy, and not on its length. The second set of values has scattering in proportion to the density of states, which in doped crystals missed measurements by more, nearly always falling short, and sometimes had the wrong sign.", "Doping only moves the Fermi level in the static crystal's bands, which is crude at 10²¹ per cm³. Phonon drag and polarons are left out, and whether the crystal can be so doped or so heated isn't calculated.", "The remaining notes are on the crystal's structure and ground state.", "A real form can lie above another if it is made at high pressure or temperature. DFT can also misrank two forms, as r²SCAN puts rutile above anatase, and hcp Co above bcc.", "The gap of a halide in r²SCAN+rVV10 is typically 25 to 35% too narrow, by our tests."], "values": {"net_doping_per_cm3": [1e+18, 1e+19, 1e+20, 1e+21], "seebeck_coefficient_microvolt_per_K": {"300 K": [508, 314, 146, 90], "600 K": [673, 476, 291, 164], "900 K": [776, 578, 384, 213]}, "seebeck_coefficient_with_scattering_by_density_of_states_microvolt_per_K": {"300 K": [432, 238, 68, -30], "600 K": [553, 355, 165, 17], "900 K": [641, 442, 247, 77]}, "seebeck_coefficient_by_axis_microvolt_per_K": {"a": {"300 K": [496, 301, 126, 43], "600 K": [635, 438, 252, 137], "900 K": [752, 554, 361, 205]}, "b": {"300 K": [512, 318, 155, 114], "600 K": [694, 497, 312, 176], "900 K": [787, 589, 394, 217]}, "c": {"300 K": [530, 335, 169, 95], "600 K": [696, 499, 312, 169], "900 K": [786, 588, 393, 215]}}, "conductivity_over_relaxation_time_1e18_per_ohm_m_s": {"300 K": [0.021, 0.2, 1.7, 8.6], "600 K": [0.011, 0.11, 1.0, 7.3], "900 K": [0.0074, 0.073, 0.71, 6.0]}, "conductivity_over_relaxation_time_by_axis_1e18_per_ohm_m_s": {"a": {"300 K": [0.028, 0.27, 2.1, 6.6], "600 K": [0.012, 0.12, 1.1, 5.9], "900 K": [0.0068, 0.068, 0.65, 4.9]}, "b": {"300 K": [0.022, 0.21, 1.8, 12], "600 K": [0.013, 0.13, 1.3, 9.9], "900 K": [0.0094, 0.094, 0.92, 8.1]}, "c": {"300 K": [0.012, 0.12, 1.1, 7.6], "600 K": [0.0084, 0.084, 0.8, 6.2], "900 K": [0.0059, 0.059, 0.58, 5.0]}}, "fermi_level_below_the_valence_band_top_eV": {"300 K": [-0.09, -0.03, 0.05, 0.17], "600 K": [-0.27, -0.15, -0.02, 0.12], "900 K": [-0.49, -0.31, -0.13, 0.07]}, "conductivity_mass_in_electron_masses": {"300 K": [1.4, 1.4, 1.7, 3.3], "600 K": [2.5, 2.5, 2.7, 3.8], "900 K": [3.8, 3.8, 3.9, 4.7]}, "seebeck_mass_in_electron_masses": {"300 K": [1.1, 1.1, 1.3, 3.2], "600 K": [2.0, 2.0, 2.2, 3.5], "900 K": [3.0, 3.0, 3.1, 3.6]}, "highest_power_factor_over_relaxation_time_1e10_W_per_m_K2_s": {"300 K": 6.9, "600 K": 20, "900 K": 27}, "doping_at_that_power_factor_per_cm3": {"300 K": 1e+21, "600 K": 1e+21, "900 K": 1e+21}, "seebeck_coefficient_at_that_power_factor_microvolt_per_K": {"300 K": 90, "600 K": 164, "900 K": 213}, "with_a_coefficient_of_at_least_100_microvolt_per_K": {"highest_power_factor_over_relaxation_time_1e10_W_per_m_K2_s": {"300 K": 3.8}, "doping_at_that_power_factor_per_cm3": {"300 K": 3e+20}, "seebeck_coefficient_at_that_power_factor_microvolt_per_K": {"300 K": 100}}, "gap_of_these_bands_eV": 4.97}, "structure": {"cell": {"a": 6.497, "b": 6.896, "c": 4.299}, "sites": [["Ca", "2a", 0, 0, 0], ["Br", "4g", 0.2562, 0.3432, 0]], "relaxed_in": "r²SCAN+rVV10", "starting_structure": "a measured one from the Crystallography Open Database"}, "ground_state": {"method": "r²SCAN+rVV10", "program": "dft", "energy_above_hull_meV_per_atom": 6, "magnetic_order": "none"}, "notes_on_the_results": {"notes": ["The bands have a gap of 4.97 eV, against a gap of 5.12 eV without spin–orbit coupling.", "Within 0.3 eV of their top, the valence bands have maxima at Γ (one valley), at Γ (one valley, 0.17 eV lower), at the zone-boundary point k = (0.5, 0, 0) (one valley, 0.19 eV lower) and at a point near k = (0.12, 0, 0) (2 valleys, 0.26 eV lower). Here k is in the reciprocal axes of the conventional cell. Valleys with a barrier of under 15 meV between them count as one.", "The highest power factor is sought among the dopings of 10¹⁷ to 10²¹ per cm³ that give the coefficient the carriers' own sign, and leave the Fermi level within 0.5 eV of the gap. At 300, 600 and 900 K it is still rising at one of those limits. At 300 K its coefficient is under 100 μV/K in size, so the carriers' own conduction of heat would leave a poor thermoelectric.", "The remaining notes are on the crystal's structure and ground state.", "The crystal lies 6 meV per atom above another structure of this formula, one from Alexandria in space group R-3m."]}, "run_times": {"this_property": ["r²SCAN single point, 2 runs (6 atoms): 6 s (48 k-points) and 8 s (192 k-points) on 4 vCPUs (AMD EPYC).", "r²SCAN single point with band energies, 2 runs (6 atoms, 48 k-points): 4 s (bands at 9 k-points) and 12 s (bands at 87 k-points) on 4 vCPUs (AMD EPYC).", "r²SCAN+SOC single point with band energies, 3 runs (6 atoms, 48 k-points): from 10 s (bands at 48 k-points) to 16 s (bands at 93 k-points) on 16 vCPUs (AMD EPYC), summing to 36 s.", "BoltzTraP2, band interpolation and Boltzmann transport (6 atoms, 12 bands, 148 irreducible k-points): 6 s on 4 vCPUs (AMD EPYC).", "BoltzTraP2, band interpolation and search for valleys (6 atoms, 12 bands, 148 irreducible k-points): 3 s on 4 vCPUs (AMD EPYC).", "Together these used 12 vCPU-minutes."]}}